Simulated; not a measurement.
{"material": "Fm-3m Co₂FeAl(100) on Fm-3m YSb(100)", "family": "joints between two conductors", "design": {"substrate": "YSb", "film": "Co2FeAl", "fit": 1}, "method": "One abrupt interface between two stoichiometric slabs in vacuum, at 0 K, with the film strained to the substrate. Indices are on the axes of each space group's standard setting. Each crystal was relaxed beforehand in r²SCAN+rVV10 in VASP. The learned potential PET-MAD ranked its faces and endings, and with D3 chose the arrangement, and but for magnetic metals and some other magnets set the film's thinning and inner displacements and each slab's far face, which DFT holds as they are. r²SCAN+rVV10 in our DFT code (PAW, 480 eV, dipole correction) relaxed up to 6 Å on each side of the interface, and the same atoms of each slab alone, for up to three pairs of endings. The values are those of the pair with the highest work of separation less the cost of its two cuts, which is the potential's less what the bare slabs gain in DFT.", "check_against_measurements": {"summary": "The works were compared with published values for 30 pairs. The 6 pairs of solid elements, whose values rest on estimated surface energies, were 0.27 J/m² off (root mean square), but the 24 of a metal on a carbide, nitride or boride, mostly measured as liquid drops and then raised by 28% (the median by which the solid metals' calculated surface energies exceed their liquids' measured surface tensions), were 1.3 J/m² too high on average, and their differences hardly beat predicting none (1.15 against 1.26 J/m²). The work functions of 41 faces, nearly all of elements, were 0.31 eV off, and 0.11 eV too low on average. Works between other compounds, and the distance, are unchecked. About a fifth of the library was added after this comparison: most of its magnets, ordered alloys and semimetals, every crystal of over 24 atoms, and those with Pr, Nd or a noble gas.", "properties": {"work of separation": {"bar": "missed, with an error in a change of 1.18 J/m², against a bar of 0.45 and 1.44 for predicting no change", "least_change_taken_as_resolved": "1.45 J/m²"}, "contact potential": {"bar": "missed, with an error in a change of 0.41 eV, against a bar of 0.30 and 0.82 for predicting no change", "least_change_taken_as_resolved": "0.45 eV"}}}, "warnings": ["Nothing tests how far the two crystals would react in time, or whether this interface could be grown. Other faces, endings or oxygen contents can give very different values."], "caution": "Some of these results are doubtful; see the notes after them.", "substrate": {"formula": "YSb", "space_group": "Fm-3m", "lattice_lengths_A": [6.192, 6.192, 6.192], "face": "(100)", "cells_in_the_ending": 1, "outer_planes_before_relaxing": "YSb, YSb at 3.1 Å", "on_the_relaxed_bare_face": "each element's outermost atom lies at a depth of 0.0 Å for Sb and 0.2 Å for Y", "bare_work_function_eV": 4.08}, "film": {"formula": "Co2FeAl", "space_group": "Fm-3m", "lattice_lengths_A": [5.644, 5.644, 5.644], "face": "(100)", "cells_in_the_ending": 1, "outer_planes_before_relaxing": "Co₂, FeAl at 1.4 Å, Co₂ at 2.8 Å", "on_the_relaxed_bare_face": "each element's outermost atom lies at a depth of 0.0 Å for Co, 1.5 Å for Al and 1.6 Å for Fe", "note": "The lattice lengths are the unstrained crystal's, and the bare levels the strained film's.", "bare_work_function_eV": 4.17}, "fit": "5 cells of Co₂FeAl(100) on 4 of YSb(100), with [031] along [011], in 76.7 Å² and 132 atoms; the film is strained by −1.9% and −1.9% in the plane and +2.1% along its normal", "values": {"work_of_separation_J_per_m2": 2.09, "shortest_distance_across_A": 2.47, "contact_potential_eV": 0.08}, "standard_errors": {}, "definitions": {"work_of_separation_J_per_m2": "The energy to part the interface into two relaxed slabs, with the film still strained.", "shortest_distance_across_A": "The shortest distance between an atom of the substrate and one of the film.", "contact_potential_eV": "The film's work function less the substrate's, on the bare faces that join."}, "search": ["the learned potential PET-MAD, with D3's dispersion, relaxed 32 placings of 2 pairs of endings, and has a work of separation of 2.33 J/m² for this one", "YSb ends, before relaxing and in one cell of its face, in YSb, YSb at 3.1 Å", "Co₂FeAl ends, before relaxing and in one cell of its face, in Co₂, FeAl at 1.4 Å, Co₂ at 2.8 Å", "the potential has no spin, and was given Ni in place of Co and Cr in place of Fe", "in the search, ferromagnetic Co₂FeAl kept its bulk's structure throughout"], "other_endings": ["in the same DFT with Co₂FeAl ending in FeAl, Co₂ at 1.4 Å, FeAl at 2.8 Å, which ranks 0.75 J/m² behind: contact potential +0.03 eV and work of separation 1.34 J/m², with a bare work function of 4.11 eV for Co₂FeAl and Al–Sb nearest across (its joined cell's furthest atom, of Y, moved 0.22 Å)"], "bonding": "shortest distance across 2.47 Å (Co–Sb, the film's atom first); contacts within 1.17 times their covalent radii and 0.7 Å of both atoms' shortest: Co–Sb 15.6 per nm² at 2.47–2.88 Å, Co–Y 14.3 per nm² at 2.67–3.28 Å, Fe–Sb 1.3 per nm² at 3.15 Å", "structure": {"cell_A": [[8.757, 0.0, 0.0], [0.0, 8.757, 0.0], [0.0, 0.0, 38.4]], "symbols": "Y Sb Y Sb Y Sb Y Sb Y Sb Y Sb Y Sb Y Sb Y Sb Y Sb Y Sb Y Sb Y Sb Y Sb Y Sb Y Sb Fe Al Co Co Fe Al Co Co Fe Al Co Co Fe Al Co Co Fe Al Co Co Fe Al Co Co Fe Al Co Co Fe Al Co Co Fe Al Co Co Fe Al Co Co Fe Al Co Co Fe Al Co Co Fe Al Co Co Fe Al Co Co Fe Al Co Co Fe Al Co Co Fe Al Co Co Fe Al Co Co Fe Al Co Co Fe Al Co Co Fe Al Co Co Fe Al Co Co Fe Al Co Co Fe Al Co Co Fe Al Co Co", "substrate_atoms": 32, "positions_from_the_learned_potential_A": [[2.19, 2.2, 7.14], [8.75, 0.01, 6.89], [0.0, 0.01, 10.05], [2.19, 2.2, 10.13], [2.16, 2.22, 13.25], [0.01, 8.75, 13.13], [0.15, 8.62, 16.19], [2.07, 2.29, 16.56], [2.19, 6.58, 7.14], [8.75, 4.39, 6.89], [0.0, 4.38, 10.05], [2.19, 6.57, 10.13], [2.21, 6.56, 13.17], [8.73, 4.41, 13.12], [8.65, 4.5, 16.16], [2.33, 6.43, 16.16], [6.56, 2.2, 7.14], [4.38, 0.01, 6.89], [4.38, 0.01, 10.05], [6.57, 2.2, 10.13], [6.58, 2.18, 13.17], [4.36, 0.03, 13.11], [4.26, 0.11, 16.15], [6.72, 2.06, 16.16], [6.56, 6.58, 7.14], [4.38, 4.39, 6.89], [4.38, 4.38, 10.05], [6.57, 6.57, 10.13], [6.54, 6.6, 13.24], [4.4, 4.37, 13.14], [4.54, 4.23, 16.2], [6.41, 6.67, 16.64], [6.2, 6.67, 31.51], [7.07, 0.54, 31.51], [7.95, 7.55, 30.07], [5.32, 8.42, 30.07], [7.07, 0.54, 28.63], [6.2, 6.67, 28.63], [5.32, 8.42, 27.19], [7.95, 7.55, 27.19], [6.2, 6.67, 25.75], [7.07, 0.54, 25.75], [7.95, 7.55, 24.31], [5.32, 8.42, 24.31], [7.07, 0.54, 22.87], [6.2, 6.67, 22.87], [5.32, 8.42, 21.43], [7.95, 7.55, 21.43], [6.2, 6.67, 19.99], [7.07, 0.54, 19.99], [7.95, 7.55, 18.55], [5.32, 8.42, 18.55], [7.95, 3.17, 31.51], [0.07, 5.79, 31.51], [0.94, 4.04, 30.07], [7.07, 4.92, 30.07], [0.07, 5.79, 28.63], [7.95, 3.17, 28.63], [7.07, 4.92, 27.19], [0.94, 4.04, 27.19], [7.95, 3.17, 25.75], [0.07, 5.79, 25.75], [0.94, 4.04, 24.31], [7.07, 4.92, 24.31], [0.07, 5.79, 22.87], [7.95, 3.17, 22.87], [7.07, 4.92, 21.43], [0.94, 4.04, 21.43], [7.95, 3.17, 19.99], [0.07, 5.79, 19.99], [0.94, 4.04, 18.55], [7.07, 4.92, 18.55], [2.7, 4.92, 31.51], [3.57, 7.55, 31.51], [4.45, 5.79, 30.07], [1.82, 6.67, 30.07], [3.57, 7.55, 28.63], [2.7, 4.92, 28.63], [1.82, 6.67, 27.19], [4.45, 5.79, 27.19], [2.7, 4.92, 25.75], [3.57, 7.55, 25.75], [4.45, 5.79, 24.31], [1.82, 6.67, 24.31], [3.57, 7.55, 22.87], [2.7, 4.92, 22.87], [1.82, 6.67, 21.43], [4.45, 5.79, 21.43], [2.7, 4.92, 19.99], [3.57, 7.55, 19.99], [4.45, 5.79, 18.55], [1.82, 6.67, 18.55], [4.45, 1.42, 31.51], [5.32, 4.04, 31.51], [6.2, 2.29, 30.07], [3.57, 3.17, 30.07], [5.32, 4.04, 28.63], [4.45, 1.42, 28.63], [3.57, 3.17, 27.19], [6.2, 2.29, 27.19], [4.45, 1.42, 25.75], [5.32, 4.04, 25.75], [6.2, 2.29, 24.31], [3.57, 3.17, 24.31], [5.32, 4.04, 22.87], [4.45, 1.42, 22.87], [3.57, 3.17, 21.43], [6.2, 2.29, 21.43], [4.45, 1.42, 19.99], [5.32, 4.04, 19.99], [6.2, 2.29, 18.55], [3.57, 3.17, 18.55], [0.94, 8.42, 31.51], [1.82, 2.29, 31.51], [2.7, 0.54, 30.07], [0.07, 1.42, 30.07], [1.82, 2.29, 28.63], [0.94, 8.42, 28.63], [0.07, 1.42, 27.19], [2.7, 0.54, 27.19], [0.94, 8.42, 25.75], [1.82, 2.29, 25.75], [2.7, 0.54, 24.31], [0.07, 1.42, 24.31], [1.82, 2.29, 22.87], [0.94, 8.42, 22.87], [0.07, 1.42, 21.43], [2.7, 0.54, 21.43], [0.94, 8.42, 19.99], [1.82, 2.29, 19.99], [2.7, 0.54, 18.55], [0.07, 1.42, 18.55]], "relaxed_positions_A": [[2.19, 2.2, 7.14], [8.75, 0.01, 6.89], [0.0, 0.01, 10.05], [2.19, 2.2, 10.13], [2.18, 2.22, 13.19], [0.03, 8.74, 13.16], [0.26, 8.54, 16.22], [1.99, 2.36, 16.45], [2.19, 6.58, 7.14], [8.75, 4.39, 6.89], [0.0, 4.38, 10.05], [2.19, 6.57, 10.13], [2.22, 6.55, 13.18], [8.75, 4.41, 13.15], [8.61, 4.62, 16.2], [2.46, 6.35, 16.25], [6.56, 2.2, 7.14], [4.38, 0.01, 6.89], [4.38, 0.01, 10.05], [6.57, 2.2, 10.13], [6.6, 2.18, 13.18], [4.38, 0.02, 13.13], [4.17, 0.15, 16.15], [6.8, 1.96, 16.24], [6.56, 6.58, 7.14], [4.38, 4.39, 6.89], [4.38, 4.38, 10.05], [6.57, 6.57, 10.13], [6.56, 6.59, 13.19], [4.42, 4.37, 13.18], [4.66, 4.12, 16.29], [6.32, 6.72, 16.72], [6.04, 6.71, 31.44], [6.92, 0.58, 31.44], [7.79, 7.59, 30.0], [5.16, 8.47, 30.0], [6.92, 0.58, 28.56], [6.04, 6.71, 28.56], [5.16, 8.47, 27.12], [7.79, 7.59, 27.12], [6.04, 6.71, 25.68], [6.92, 0.58, 25.68], [7.79, 7.59, 24.24], [5.16, 8.47, 24.24], [6.91, 0.58, 22.8], [6.04, 6.71, 22.8], [5.17, 8.44, 21.36], [7.79, 7.57, 21.35], [6.03, 6.69, 19.86], [7.0, 0.6, 19.97], [7.92, 7.51, 18.54], [5.36, 8.55, 18.52], [7.79, 3.21, 31.44], [-0.09, 5.84, 31.44], [0.79, 4.09, 30.0], [6.92, 4.96, 30.0], [-0.09, 5.84, 28.56], [7.79, 3.21, 28.56], [6.92, 4.96, 27.12], [0.79, 4.09, 27.12], [7.79, 3.21, 25.68], [-0.09, 5.84, 25.68], [0.79, 4.09, 24.24], [6.92, 4.96, 24.24], [-0.09, 5.84, 22.79], [7.78, 3.22, 22.81], [6.89, 4.95, 21.36], [0.8, 4.09, 21.4], [7.77, 3.22, 19.96], [-0.1, 5.74, 19.95], [0.92, 3.9, 18.55], [6.94, 4.88, 18.45], [2.54, 4.96, 31.44], [3.41, 7.59, 31.44], [4.29, 5.84, 30.0], [1.66, 6.71, 30.0], [3.41, 7.59, 28.56], [2.54, 4.96, 28.56], [1.66, 6.71, 27.12], [4.29, 5.84, 27.12], [2.54, 4.96, 25.68], [3.41, 7.59, 25.68], [4.29, 5.84, 24.24], [1.66, 6.71, 24.24], [3.42, 7.58, 22.8], [2.54, 4.98, 22.79], [1.67, 6.73, 21.34], [4.29, 5.86, 21.34], [2.56, 4.99, 19.89], [3.4, 7.64, 19.84], [4.2, 5.93, 18.35], [1.49, 6.71, 18.49], [4.29, 1.46, 31.44], [5.16, 4.09, 31.44], [6.04, 2.34, 30.0], [3.41, 3.21, 30.0], [5.16, 4.09, 28.56], [4.29, 1.46, 28.56], [3.41, 3.21, 27.12], [6.04, 2.34, 27.12], [4.29, 1.46, 25.68], [5.16, 4.09, 25.68], [6.04, 2.34, 24.24], [3.41, 3.21, 24.24], [5.16, 4.1, 22.8], [4.3, 1.45, 22.8], [3.43, 3.22, 21.38], [6.03, 2.35, 21.36], [4.27, 1.43, 19.95], [5.12, 4.11, 19.85], [5.94, 2.26, 18.54], [3.34, 3.07, 18.53], [0.79, 8.47, 31.44], [1.66, 2.34, 31.44], [2.54, 0.58, 30.0], [-0.09, 1.46, 30.0], [1.66, 2.34, 28.56], [0.79, 8.47, 28.56], [-0.09, 1.46, 27.12], [2.54, 0.58, 27.12], [0.79, 8.47, 25.68], [1.66, 2.34, 25.68], [2.54, 0.58, 24.24], [-0.09, 1.46, 24.24], [1.67, 2.34, 22.83], [0.78, 8.45, 22.81], [-0.1, 1.47, 21.42], [2.54, 0.56, 21.4], [0.78, 8.52, 19.9], [1.66, 2.29, 20.08], [2.48, 0.72, 18.45], [-0.12, 1.69, 18.3]], "largest_force_eV_per_A": 0.076}, "notes_on_the_results": {"warnings": ["YSb has few states at its Fermi level, which its faces, strain or doping can therefore move, and it's calculated without spin–orbit coupling."]}, "run_times": ["structure search with the learned potential PET-MAD and D3 (132 atoms): 143 s on 16 vCPUs (AMD EPYC).", "r²SCAN+rVV10 relaxation of a slab in our DFT code, 6 runs (32 to 132 atoms): 25 to 3,654 s each on 16 vCPUs (AMD EPYC, Intel Xeon).", "r²SCAN+rVV10 single point of a slab in our DFT code, 4 runs (100 to 132 atoms): 216 to 823 s each on 60 vCPUs (Intel Xeon).", "r²SCAN+rVV10 single point of a slab in our DFT code (32 atoms): 61 s on 16 vCPUs (Intel Xeon)."]}